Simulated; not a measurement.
{"formula": "Tl2U2O7", "space_group": "C2/m", "property": "refractive index and optical absorption", "method": {"name": "r²SCAN with spin–orbit coupling, by independent particles, with the shift that would give HSE06's gap without the coupling, and without excitons, local fields or phonons", "program": "dft", "known_error": "In our tests it missed 15 measured gaps of compounds of Tl, Pb or Bi by 0.4 eV on average, mostly too low, and eight refractive indices were 4% too high."}, "notes": ["Each transition is smeared by 0.1 eV, which limits how well an onset is placed.", "The remaining notes are on the crystal's structure and ground state.", "Where empty 5f levels set the gap, that in r²SCAN can be far narrower than a hybrid functional's, and we haven't tested it against measurement.", "With spin–orbit coupling a gap in r²SCAN is usually too narrow, so it needn't be nearer the real one than the gap without."], "caution": "Some of these results are doubtful; see the notes after them.", "structure": {"cell": {"a": 14.393, "b": 4.325, "c": 6.926, "beta": 111.75}, "sites": [["Tl", "4i", 0.3861, 0, 0.545], ["U", "4i", 0.1478, 0, 0.9969], ["O", "2a", 0, 0, 0], ["O", "4i", 0.0984, 0, 0.7092], ["O", "4i", 0.1995, 0, 0.2892], ["O", "4i", 0.3086, 0, 0.0047]], "relaxed_in": "r²SCAN", "starting_structure": "a calculated one, made by putting other elements into a structure from the Materials Project or the Crystallography Open Database and relaxing it with the learned potential PET-OMat"}, "values": {"refractive_index_at_long_wavelengths": 2.11, "electronic_permittivity": 4.44, "refractive_index_at_589_nm": 2.19, "refractive_index_at_589_nm_by_polarisation": {"along b": 2.08, "at 50° from c": 2.23, "at 29° from a": 2.25}, "birefringence_at_long_wavelengths": 0.169, "birefringence_at_589_nm": 0.173, "abbe_number": null, "onset_of_direct_absorption_at_1_per_μm_eV": 2.88, "onset_above_band_gap_eV": 0.2, "onset_of_direct_absorption_at_10_per_μm_eV": 3.69, "direct_absorption_at_589_nm_per_μm": 0, "efficiency_of_an_ideal_solar_cell_0.5_μm_thick_by_direct_absorption_percent": 5.9}, "ground_state": {"method": "r²SCAN", "program": "dft", "energy_above_hull_meV_per_atom": 33, "magnetic_order": "none"}, "notes_on_the_results": {"notes": ["Every transition is moved up by 1.42 eV, which without the coupling would make the least direct gap 3.15 eV, as in HSE06. The coupling narrows r²SCAN's least direct gap by 0.47 eV, to 1.27 eV, which the shift makes 2.68 eV. It narrows r²SCAN's band gap by 0.47 eV, and the same change turns the 3.14 eV in HSE06 into 2.68 eV.", "Some polarisation reaches 1 per μm at 2.76 eV, and at 3.28 eV all of them do, a spread of 0.52 eV. The first polarisation lies along a and the last nearly perpendicular to the ab plane, 87° apart. In between, the strongest absorption falls back to 1.9 per μm, at 3.03 eV.", "Up to 10 eV, the mean ε₂, smoothed by 0.1 eV, has peaks of 1.4 at 3.8 eV and 5.2 at 8.1 eV.", "The mean index rises by 0.0776 from 656 to 486 nm, for an Abbe number of 15.3, which doesn't count, since the crystal absorbs at or near those wavelengths.", "Sunlight (AM1.5G) offers 4.2 mA/cm² above the band gap of 2.68 eV, of which a film 500 nm thick on a mirror, with no reflection at its front, absorbs 2.7. With only the radiative loss of a perfect absorber with that gap, a film's efficiency would be 5.9%. That is as uncertain as the absorption near the edge.", "Without the coupling, by the same functional and shift, absorption would reach 1 per μm at 3.42 eV, which is 0.28 eV above its band gap of 3.14 eV; the spread between polarisations would be 0.17 eV; the index at 589 nm would be 2.18; the Abbe number would be 18.6; a film's efficiency would be 1.8%.", "With an empty 5f shell, the real absorption can begin far under HSE06's gap. UO₃'s begins about 1 eV under it (Wei et al., Chem. Sci. 16, 6744, 2025), and uranyl salts absorb from 2.5 eV (Skrodzki et al., Sci. Rep. 8, 11629, 2018), though our HSE06 gives UO₂F₂ a gap of 5.0 eV. The shift exceeds the unshifted direct gap with the coupling, so the strength of the absorption near the edge is uncertain. r²SCAN misplaces the f levels of uranium, so the transitions from or to them are unreliable.", "The remaining notes are on the crystal's structure and ground state.", "The crystal lies 33 meV per atom above another structure of this formula, one built by analogy with a form of Ba₂U₂O₇, in space group Imma."]}, "run_times": {"this_property": ["r²SCAN single point, 2 runs (11 atoms): 5 s (48 k-points) and 10 s (192 k-points) on 4 vCPUs (AMD EPYC).", "HSE06 single point with band energies (11 atoms, 48 k-points, bands at 4 k-points): 96 s on 16 vCPUs (Intel Xeon).", "r²SCAN+SOC single point with band energies (11 atoms, 48 k-points, with a search for the band edges over many further k-points): 9 s on 16 vCPUs (AMD EPYC).", "r²SCAN+SOC single point with independent-particle optics (11 atoms, 80 k-points, 2,160-point k-mesh for the optics, 128 empty bands): 22 min on 32 vCPUs (Intel Xeon).", "r²SCAN single point with independent-particle optics (11 atoms, 80 k-points, 2,160-point k-mesh for the optics, 112 bands): 74 s on 16 vCPUs (Intel Xeon).", "r²SCAN single point with independent-particle optics (11 atoms, 96 k-points, 48-point k-mesh for the optics, 112 bands, k·p interpolation between the k-points): 65 s on 4 vCPUs (Intel Xeon).", "Together these used 13 vCPU-hours."]}}